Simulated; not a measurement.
{"formula": "Pr2Zn5Pb", "space_group": "Cmcm", "property": "electric field gradients and quadrupole couplings", "method": {"name": "r²SCAN", "program": "our DFT code", "known_error": "In our tests on 74 crystals, 83 quadrupole couplings of various elements lay typically 10% from the measured ones, and within 25% four times in five, though small ones can be far off."}, "notes": ["The gradients are for atoms at rest. Vzz is the tensor's principal value of largest size. A coupling is the size of eQVzz/h, for the isotope's tabulated quadrupole moment Q (Stone, IAEA, INDC(NDS)-0833, 2021). A site's number counts its element's sites in the structure's order.", "Spin–orbit coupling is left out, which can move the gradients at and beside Pb. In our tests it moved some heavy elements' by next to nothing, and Bi's in Bi₂Se₃ by over half.", "We haven't compared a gradient at Pb with measurement, so the known error doesn't cover it.", "In our tests on five metals of lanthanides with 4f in the core, each relaxed in both codes, our DFT code's and VASP's gradients at atoms other than the lanthanide and Pt differed by up to a quarter, and small ones and their asymmetries by more.", "Any hyperfine field from the 4f moments of Pr is left out.", "The remaining notes are on the crystal's structure and ground state.", "Pr is calculated as trivalent, with its 4f electrons held in the core, so their moment and levels are left out. Its PAW file is pslibrary's, regenerated with an added f projector that was set by agreement with VASP.", "The ground state's values with spin–orbit coupling are our DFT code's without it, plus the changes that VASP finds in r²SCAN, since our DFT code can't add it with our PAW files that hold 4f electrons in the core."], "caution": "Some of these results are doubtful; see the notes after them.", "structure": {"cell": {"a": 4.468, "b": 16.715, "c": 9.11}, "sites": [["Pr", "4a", 0, 0, 0], ["Pr", "4c", 0, 0.2053, 0.25], ["Zn", "4c", 0, 0.3917, 0.25], ["Zn", "8f", 0, 0.1852, 0.6099], ["Zn", "8f", 0, 0.341, 0.5129], ["Pb", "4c", 0, 0.5542, 0.25]], "relaxed_in": "r²SCAN", "starting_structure": "a measured one from the Crystallography Open Database"}, "values": {"sites": {"Pr1": {"Vzz_1e21_V_per_m2": null}, "Pr2": {"Vzz_1e21_V_per_m2": null}, "Zn1": {"Vzz_1e21_V_per_m2": 2.19, "asymmetry": 0.95, "Vzz_axis": "along a", "isotope": "67Zn", "quadrupole_coupling_size_MHz": 6.46, "highest_NQR_line_MHz": 1.72}, "Zn2": {"Vzz_1e21_V_per_m2": 3.31, "asymmetry": 1.0, "isotope": "67Zn", "quadrupole_coupling_size_MHz": 9.77, "highest_NQR_line_MHz": 2.59}, "Zn3": {"Vzz_1e21_V_per_m2": 2.39, "asymmetry": 0.95, "Vzz_axis": "at 74° to its shortest bond (to Zn)", "isotope": "67Zn", "quadrupole_coupling_size_MHz": 7.04, "highest_NQR_line_MHz": 1.88}, "Pb": {"Vzz_1e21_V_per_m2": -15.8, "asymmetry": 0.42}}}, "ground_state": {"method": "r²SCAN", "program": "our DFT code", "energy_above_hull_meV_per_atom": 6, "magnetic_order_without_4f_moments": "none"}, "notes_on_the_results": {"notes": ["In 10²¹ V/m², Vzz comes out as −6.69 (asymmetry 0.43) at Pr1 and −4.19 (asymmetry 0.76) at Pr2. That isn't given as a value, since the 4f electrons are frozen as a round shell, which leaves out their own gradient.", "At Pb, a coarser mesh of k-points may change the gradient by up to a quarter, or by 0.04 × 10²¹ V/m² where it is small.", "Where the asymmetry is near 1, Vzz's sign and axis say little."]}, "run_times": {"this_property": ["Our DFT code, r²SCAN single point with electric field gradients, 2 runs (16 atoms): 23 s (270 k-points) and 47 s (600 k-points) on 16 vCPUs (AMD EPYC)."]}}